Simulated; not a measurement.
{"material": "amorphous Ti₁O₁.₂₂N₀.₅₂ on Si", "family": "amorphous insulators on silicon, germanium and other cubic channels", "design": {"channel": "Si", "host": "Ti", "guest": null, "share": 0.2, "nitrogen": 0.3}, "what": "one periodic stack of amorphous Ti₁O₁.₂₂N₀.₅₂ and Si(001), with two interfaces", "formula": "Ti45N28O64Si88", "method": "A stack is periodic, with two abrupt interfaces on Si(001), and has no native oxide, interlayer, hydrogen or fixed charge. The insulator has just enough extra anions to take the electrons of the faces' cut bonds. The insulator was melted and quenched between the faces by the learned potential PET-MAD, with every mass set to 25 u, under restraints that keep the channel whole, its back bonds free of anions, the anions apart and the film unpolarised. Then r²SCAN relaxed it for up to about eight steps at one k-point, with the channel's inner planes held, and lined up the two sides by the potentials at their atoms. The insulator's edges are medians over 6 cells of the glass alone, which PET-MAD quenched and r²SCAN relaxed. They are from PBE0 with 1/ε∞ of exact exchange, in one snapshot of PET-MAD's zero-point and 300 K vibrations. The channel's edges are HSE06's at r²SCAN's lattice, with the valence edge raised as spin–orbit coupling raises r²SCAN's. The code is our DFT code, but for the channel's lattice and spin–orbit shift and the glass's ε∞, which are VASP's.", "check_against_measurements": {"summary": "This method failed its check, against internal photoemission from one group on 12 channels and photoemission from seven groups on silicon. Between channels, a change in the insulator's conduction edge over the channel's valence edge was 0.68 eV off (root mean square), where 0.5 was allowed and predicting no change gives 0.70. A change of insulator was 0.69 eV off for electrons, against 0.64, and 0.87 for holes, against 0.92. Without silica, both were about twice as far off as predicting no change. Against internal photoemission, the conduction edges of insulators other than silica lay 0.5 eV too low on silicon, on average, and 0.5 eV too high on germanium. Barriers for holes were 0.7 eV too high on average, and Al₂O₃'s and HfO₂'s on silicon 0.9 to 2.3 eV too high. Nine of the alloy channels weren't compared, SiGe among them. The channel's gap, which the barrier for electrons subtracts, is unchecked, as are the density, the permittivity and the bonds.", "properties": {}}, "caveats": ["The potential feels no long-range field, and it sets where the ions near the interface end up, and so the interface's dipole. Melting eight pairs again in r²SCAN moved their mean barriers by up to 0.7 eV, and the standard errors leave that out.", "A stack has a gap if r²SCAN gives it over 0.3 eV at its one k-point. The others are averaged in, and the mean is unsound if they are the majority.", "By our own rule, a cell is partly crystallised if its cations' strongest Bragg peak is over half a perfect crystal's. Glassy ones have 0.15 to 0.4 of it, and some lie between.", "The hybrid's gaps of these glasses can miss those of real films by about 2 eV either way. Silica's is 9.9 eV against a measured 8.9 (Afanas'ev and Stesmans, 2000)."], "against_photoemission": "This very pair wasn't compared. In the check's TiO₂ on Si, the barrier for holes is 1.13 eV above one group's measured value. Nitrogen moves the valence edge, and this design may miss by another amount.", "this_stack": {"electron_barrier_ev": null, "hole_barrier_ev": null, "r2scan_gap_at_one_k_point_ev": 0.271}, "mean_of_all_stacks": {"electron_barrier_ev": null, "hole_barrier_ev": null, "percent_with_a_gap": 0.0}, "partly_crystallised": false, "strongest_bragg_peak_of_the_cations": 0.221, "mean_atom_of_the_channel_faces": {"bonds_to_insulator_anions": 2.0, "bonds_to_insulator_cations": 0.125, "bonds_along_the_face": 0.0, "share_with_under_four_bonds": 0.0}, "largest_force_left_ev_angstrom": 0.089, "quench_ps": 13.8, "structure_from_learned_potential": {"lattice_angstrom": [[10.88, 0.0, 0.0], [0.0, 10.88, 0.0], [0.0, 0.0, 30.355]], "sites_fractional": [["Si", 0.0389, 0.0134, 0.448], ["Si", 0.2292, 0.2143, 0.4494], ["Si", 0.9538, 0.4698, 0.4488], ["Si", 0.2501, 0.7427, 0.4552], ["Si", 0.4475, 0.9694, 0.4467], ["Si", 0.7594, 0.2461, 0.4463], ["Si", 0.5464, 0.509, 0.4551], ["Si", 0.712, 0.756, 0.4552], ["Si", 0.1168, 0.368, 0.4085], ["Si", 0.361, 0.1176, 0.3996], ["Si", 0.1309, 0.8629, 0.4035], ["Si", 0.3763, 0.6087, 0.4118], ["Si", 0.6287, 0.3691, 0.4019], ["Si", 0.8834, 0.1152, 0.404], ["Si", 0.6073, 0.8748, 0.4038], ["Si", 0.8633, 0.6359, 0.4093], ["Si", 0.9984, 0.2482, 0.3589], ["Si", 0.2433, 0.9912, 0.3561], ["Si", 0.9957, 0.7461, 0.3606], ["Si", 0.2471, 0.4943, 0.3629], ["Si", 0.4962, 0.247, 0.3589], ["Si", 0.7464, 0.9967, 0.3604], ["Si", 0.4903, 0.7405, 0.3605], ["Si", 0.7506, 0.5035, 0.3594], ["Si", 0.125, 0.125, 0.3136], ["Si", 0.375, 0.375, 0.3136], ["Si", 0.125, 0.625, 0.3136], ["Si", 0.375, 0.875, 0.3136], ["Si", 0.625, 0.125, 0.3136], ["Si", 0.875, 0.375, 0.3136], ["Si", 0.625, 0.625, 0.3136], ["Si", 0.875, 0.875, 0.3136], ["Si", 0.0, 0.0, 0.2688], ["Si", 0.25, 0.25, 0.2688], ["Si", 0.0, 0.5, 0.2688], ["Si", 0.25, 0.75, 0.2688], ["Si", 0.5, 0.0, 0.2688], ["Si", 0.75, 0.25, 0.2688], ["Si", 0.5, 0.5, 0.2688], ["Si", 0.75, 0.75, 0.2688], ["Si", 0.125, 0.375, 0.224], ["Si", 0.375, 0.125, 0.224], ["Si", 0.125, 0.875, 0.224], ["Si", 0.375, 0.625, 0.224], ["Si", 0.625, 0.375, 0.224], ["Si", 0.875, 0.125, 0.224], ["Si", 0.625, 0.875, 0.224], ["Si", 0.875, 0.625, 0.224], ["Si", 0.0, 0.25, 0.1792], ["Si", 0.25, 0.0, 0.1792], ["Si", 0.0, 0.75, 0.1792], ["Si", 0.25, 0.5, 0.1792], ["Si", 0.5, 0.25, 0.1792], ["Si", 0.75, 0.0, 0.1792], ["Si", 0.5, 0.75, 0.1792], ["Si", 0.75, 0.5, 0.1792], ["Si", 0.125, 0.125, 0.1344], ["Si", 0.375, 0.375, 0.1344], ["Si", 0.125, 0.625, 0.1344], ["Si", 0.375, 0.875, 0.1344], ["Si", 0.625, 0.125, 0.1344], ["Si", 0.875, 0.375, 0.1344], ["Si", 0.625, 0.625, 0.1344], ["Si", 0.875, 0.875, 0.1344], ["Si", 0.9983, 0.0072, 0.0911], ["Si", 0.2509, 0.2511, 0.0865], ["Si", 0.9985, 0.5068, 0.0883], ["Si", 0.2538, 0.7453, 0.0877], ["Si", 0.4997, 0.0016, 0.0889], ["Si", 0.7437, 0.2565, 0.0938], ["Si", 0.5028, 0.4988, 0.0861], ["Si", 0.7504, 0.7483, 0.088], ["Si", 0.1189, 0.3798, 0.0434], ["Si", 0.3878, 0.1321, 0.0406], ["Si", 0.1244, 0.8817, 0.0482], ["Si", 0.3828, 0.6233, 0.0384], ["Si", 0.6364, 0.3711, 0.043], ["Si", 0.87, 0.1421, 0.0512], ["Si", 0.6288, 0.8785, 0.0444], ["Si", 0.8794, 0.6342, 0.0396], ["Si", 0.9665, 0.2762, 0.0001], ["Si", 0.2734, 0.9799, 0.0039], ["Si", 0.9701, 0.8088, 0.9996], ["Si", 0.2353, 0.5076, 0.997], ["Si", 0.556, 0.2158, 0.9948], ["Si", 0.7553, 0.0172, 0.0051], ["Si", 0.4907, 0.779, 0.9949], ["Si", 0.7795, 0.4784, 0.998], ["N", 0.3156, 0.0995, 0.7297], ["N", 0.2688, 0.0187, 0.5526], ["Ti", 0.5855, 0.8751, 0.8956], ["N", 0.6865, 0.4148, 0.673], ["Ti", 0.2818, 0.0646, 0.7916], ["Ti", 0.0919, 0.6773, 0.6743], ["O", 0.3267, 0.2652, 0.487], ["O", 0.5162, 0.557, 0.8822], ["N", 0.7283, 0.8581, 0.4994], ["O", 0.9618, 0.9379, 0.4849], ["Ti", 0.0623, 0.6258, 0.5367], ["Ti", 0.0633, 0.9582, 0.8391], ["Ti", 0.6657, 0.2481, 0.6846], ["O", 0.9341, 0.6281, 0.6838], ["O", 0.6826, 0.5573, 0.9677], ["Ti", 0.2373, 0.406, 0.901], ["O", 0.7492, 0.1178, 0.8019], ["Ti", 0.1388, 0.692, 0.9169], ["Ti", 0.5728, 0.454, 0.756], ["Ti", 0.2974, 0.4567, 0.681], ["N", 0.2866, 0.7973, 0.9005], ["Ti", 0.0695, 0.3076, 0.8296], ["O", 0.9169, 0.3863, 0.8322], ["Ti", 0.549, 0.5207, 0.6564], ["Ti", 0.8223, 0.4986, 0.7955], ["Ti", 0.9034, 0.7233, 0.8649], ["O", 0.8191, 0.2318, 0.8911], ["Ti", 0.3834, 0.9023, 0.5376], ["N", 0.5044, 0.8114, 0.848], ["O", 0.9439, 0.7404, 0.5476], ["O", 0.3836, 0.8924, 0.6659], ["N", 0.147, 0.0991, 0.4743], ["O", 0.7985, 0.2077, 0.7215], ["Ti", 0.2364, 0.7789, 0.7593], ["O", 0.9814, 0.508, 0.5009], ["O", 0.3594, 0.8497, 0.471], ["O", 0.0476, 0.8172, 0.9518], ["N", 0.6895, 0.1838, 0.4917], ["Ti", 0.1133, 0.1403, 0.5466], ["O", 0.9207, 0.9933, 0.6554], ["N", 0.875, 0.6642, 0.8078], ["O", 0.7746, 0.5003, 0.8899], ["O", 0.1913, 0.2103, 0.7913], ["Ti", 0.8528, 0.4833, 0.699], ["N", 0.7731, 0.0217, 0.567], ["O", 0.5692, 0.2855, 0.7449], ["Ti", 0.3731, 0.691, 0.8618], ["Ti", 0.5778, 0.1497, 0.7863], ["Ti", 0.6078, 0.0724, 0.6119], ["O", 0.6705, 0.8203, 0.7781], ["O", 0.2604, 0.2377, 0.5732], ["O", 0.627, 0.6337, 0.4672], ["O", 0.1579, 0.9279, 0.7875], ["Ti", 0.8284, 0.0936, 0.858], ["Ti", 0.485, 0.8312, 0.6234], ["N", 0.4745, 0.0332, 0.4973], ["Ti", 0.3078, 0.9646, 0.9039], ["O", 0.2507, 0.5717, 0.8906], ["Ti", 0.6635, 0.6058, 0.9111], ["N", 0.6609, 0.1092, 0.9738], ["N", 0.8822, 0.3835, 0.9688], ["O", 0.1665, 0.5288, 0.6527], ["Ti", 0.1749, 0.9136, 0.6005], ["N", 0.001, 0.2366, 0.5936], ["O", 0.7451, 0.7519, 0.893], ["O", 0.1639, 0.0027, 0.6501], ["O", 0.9677, 0.0256, 0.8924], ["O", 0.7219, 0.5474, 0.7433], ["Ti", 0.8936, 0.0915, 0.6061], ["N", 0.0274, 0.9954, 0.5713], ["O", 0.3625, 0.3422, 0.8725], ["O", 0.8969, 0.9513, 0.7427], ["N", 0.5015, 0.1681, 0.6584], ["O", 0.0463, 0.1323, 0.7236], ["O", 0.9576, 0.3849, 0.6653], ["O", 0.1064, 0.7645, 0.6234], ["N", 0.4205, 0.4291, 0.6321], ["O", 0.8772, 0.9001, 0.8301], ["Ti", 0.0439, 0.9786, 0.693], ["N", 0.532, 0.9376, 0.5718], ["O", 0.5505, 0.4271, 0.5005], ["Ti", 0.6481, 0.0014, 0.5205], ["O", 0.9218, 0.4373, 0.7506], ["O", 0.0538, 0.4739, 0.5782], ["O", 0.2082, 0.0117, 0.9547], ["N", 0.4449, 0.051, 0.8117], ["N", 0.881, 0.9374, 0.9832], ["O", 0.0181, 0.2543, 0.5119], ["N", 0.2314, 0.2956, 0.6614], ["Ti", 0.89, 0.8957, 0.5353], ["O", 0.1645, 0.4441, 0.8162], ["Ti", 0.2739, 0.5189, 0.7809], ["N", 0.5149, 0.2137, 0.5689], ["Ti", 0.8863, 0.1146, 0.7582], ["O", 0.2633, 0.3871, 0.7369], ["O", 0.5514, 0.6774, 0.634], ["O", 0.7783, 0.3633, 0.5552], ["Ti", 0.5823, 0.1449, 0.9096], ["N", 0.2788, 0.6864, 0.8083], ["O", 0.5489, 0.7616, 0.9443], ["Ti", 0.9452, 0.3616, 0.5467], ["O", 0.2229, 0.6254, 0.727], ["O", 0.3751, 0.8762, 0.9891], ["N", 0.1775, 0.689, 0.501], ["O", 0.1011, 0.8198, 0.7123], ["O", 0.015, 0.1645, 0.9681], ["O", 0.7418, 0.1686, 0.6354], ["N", 0.473, 0.0113, 0.9108], ["Ti", 0.5132, 0.8977, 0.788], ["Ti", 0.4608, 0.0236, 0.6951], ["Ti", 0.0823, 0.3656, 0.6286], ["Ti", 0.6348, 0.3046, 0.531], ["O", 0.6645, 0.4341, 0.811], ["O", 0.464, 0.5253, 0.7093], ["O", 0.9922, 0.6115, 0.8977], ["O", 0.1587, 0.6162, 0.9716], ["Ti", 0.0169, 0.0074, 0.9483], ["O", 0.5732, 0.2383, 0.8549], ["O", 0.0633, 0.8076, 0.8645], ["O", 0.6983, 0.0122, 0.8846], ["O", 0.8468, 0.3671, 0.4597], ["O", 0.3854, 0.8535, 0.7528], ["Ti", 0.3836, 0.266, 0.621], ["N", 0.4373, 0.4711, 0.7978], ["O", 0.2066, 0.0339, 0.8599], ["O", 0.5985, 0.9482, 0.6528], ["O", 0.5121, 0.2654, 0.9461], ["N", 0.0768, 0.3282, 0.8902], ["O", 0.2787, 0.4075, 0.9597], ["O", 0.9755, 0.1288, 0.8159], ["Ti", 0.2047, 0.2222, 0.7239], ["Ti", 0.9013, 0.3781, 0.9007], ["Ti", 0.3804, 0.1634, 0.5318], ["O", 0.3329, 0.8072, 0.5862], ["Ti", 0.8287, 0.8204, 0.7797], ["Ti", 0.5099, 0.4051, 0.8491], ["N", 0.5738, 0.0279, 0.7436]]}, "structure_after_r2scan": {"lattice_angstrom": [[10.88, 0.0, 0.0], [0.0, 10.88, 0.0], [0.0, 0.0, 30.355]], "sites_fractional": [["Si", 0.042, 0.0138, 0.4465], ["Si", 0.2309, 0.2149, 0.4482], ["Si", 0.9567, 0.4716, 0.4481], ["Si", 0.2533, 0.7444, 0.454], ["Si", 0.4497, 0.9698, 0.4453], ["Si", 0.7633, 0.2494, 0.4451], ["Si", 0.5492, 0.5112, 0.4537], ["Si", 0.7142, 0.7564, 0.4537], ["Si", 0.1187, 0.3701, 0.4084], ["Si", 0.3625, 0.1183, 0.3987], ["Si", 0.1324, 0.8631, 0.403], ["Si", 0.3779, 0.6079, 0.4119], ["Si", 0.6301, 0.3706, 0.4016], ["Si", 0.8859, 0.116, 0.4041], ["Si", 0.6096, 0.8762, 0.4027], ["Si", 0.8652, 0.6366, 0.4089], ["Si", 0.9998, 0.2491, 0.3588], ["Si", 0.2442, 0.9914, 0.3556], ["Si", 0.9968, 0.7468, 0.3599], ["Si", 0.2482, 0.4952, 0.3622], ["Si", 0.4979, 0.2481, 0.3585], ["Si", 0.7484, 0.9987, 0.3599], ["Si", 0.4908, 0.7408, 0.3601], ["Si", 0.7517, 0.5039, 0.359], ["Si", 0.125, 0.125, 0.3136], ["Si", 0.375, 0.375, 0.3136], ["Si", 0.125, 0.625, 0.3136], ["Si", 0.375, 0.875, 0.3136], ["Si", 0.625, 0.125, 0.3136], ["Si", 0.875, 0.375, 0.3136], ["Si", 0.625, 0.625, 0.3136], ["Si", 0.875, 0.875, 0.3136], ["Si", 0.0, 0.0, 0.2688], ["Si", 0.25, 0.25, 0.2688], ["Si", 0.0, 0.5, 0.2688], ["Si", 0.25, 0.75, 0.2688], ["Si", 0.5, 0.0, 0.2688], ["Si", 0.75, 0.25, 0.2688], ["Si", 0.5, 0.5, 0.2688], ["Si", 0.75, 0.75, 0.2688], ["Si", 0.125, 0.375, 0.224], ["Si", 0.375, 0.125, 0.224], ["Si", 0.125, 0.875, 0.224], ["Si", 0.375, 0.625, 0.224], ["Si", 0.625, 0.375, 0.224], ["Si", 0.875, 0.125, 0.224], ["Si", 0.625, 0.875, 0.224], ["Si", 0.875, 0.625, 0.224], ["Si", 0.0, 0.25, 0.1792], ["Si", 0.25, 0.0, 0.1792], ["Si", 0.0, 0.75, 0.1792], ["Si", 0.25, 0.5, 0.1792], ["Si", 0.5, 0.25, 0.1792], ["Si", 0.75, 0.0, 0.1792], ["Si", 0.5, 0.75, 0.1792], ["Si", 0.75, 0.5, 0.1792], ["Si", 0.125, 0.125, 0.1344], ["Si", 0.375, 0.375, 0.1344], ["Si", 0.125, 0.625, 0.1344], ["Si", 0.375, 0.875, 0.1344], ["Si", 0.625, 0.125, 0.1344], ["Si", 0.875, 0.375, 0.1344], ["Si", 0.625, 0.625, 0.1344], ["Si", 0.875, 0.875, 0.1344], ["Si", 0.9987, 0.007, 0.091], ["Si", 0.2513, 0.2508, 0.0867], ["Si", 0.999, 0.506, 0.0882], ["Si", 0.2538, 0.7455, 0.0876], ["Si", 0.4999, 0.0011, 0.0886], ["Si", 0.7441, 0.2559, 0.0934], ["Si", 0.5027, 0.4989, 0.086], ["Si", 0.7497, 0.7486, 0.0879], ["Si", 0.1188, 0.3777, 0.0431], ["Si", 0.3872, 0.1317, 0.0401], ["Si", 0.1235, 0.8808, 0.0475], ["Si", 0.3824, 0.6242, 0.0378], ["Si", 0.6356, 0.371, 0.0423], ["Si", 0.8705, 0.1409, 0.0507], ["Si", 0.6289, 0.8788, 0.0435], ["Si", 0.8799, 0.6345, 0.0396], ["Si", 0.9659, 0.2758, 0.9998], ["Si", 0.2728, 0.9794, 0.0036], ["Si", 0.9705, 0.8087, 0.9987], ["Si", 0.2359, 0.5061, 0.9974], ["Si", 0.5549, 0.2149, 0.9947], ["Si", 0.7558, 0.0175, 0.0045], ["Si", 0.4895, 0.7808, 0.9944], ["Si", 0.7805, 0.4788, 0.9983], ["N", 0.3224, 0.1024, 0.7274], ["N", 0.2707, 0.0151, 0.5512], ["Ti", 0.5872, 0.8743, 0.8951], ["N", 0.6953, 0.4165, 0.6693], ["Ti", 0.2872, 0.0608, 0.7889], ["Ti", 0.0978, 0.6762, 0.6724], ["O", 0.3321, 0.2629, 0.4854], ["O", 0.5141, 0.5556, 0.8826], ["N", 0.732, 0.8637, 0.4966], ["O", 0.9677, 0.9341, 0.4834], ["Ti", 0.0686, 0.6287, 0.5364], ["Ti", 0.0681, 0.9585, 0.8388], ["Ti", 0.6717, 0.2496, 0.6809], ["O", 0.941, 0.625, 0.6822], ["O", 0.6828, 0.5572, 0.9678], ["Ti", 0.2394, 0.4034, 0.9018], ["O", 0.7528, 0.118, 0.8006], ["Ti", 0.1359, 0.6866, 0.9165], ["Ti", 0.5751, 0.4553, 0.7555], ["Ti", 0.305, 0.4539, 0.6787], ["N", 0.2852, 0.7899, 0.9002], ["Ti", 0.0678, 0.3096, 0.8282], ["O", 0.9146, 0.3852, 0.8316], ["Ti", 0.5574, 0.5213, 0.6545], ["Ti", 0.8234, 0.4992, 0.7934], ["Ti", 0.9035, 0.726, 0.8634], ["O", 0.8194, 0.2286, 0.8907], ["Ti", 0.3881, 0.9007, 0.5364], ["N", 0.5017, 0.8103, 0.8478], ["O", 0.9458, 0.7406, 0.5461], ["O", 0.3933, 0.8896, 0.6668], ["N", 0.15, 0.0995, 0.4736], ["O", 0.8003, 0.2057, 0.7198], ["Ti", 0.2353, 0.7786, 0.7593], ["O", 0.9889, 0.5114, 0.5], ["O", 0.3631, 0.8512, 0.4695], ["O", 0.0468, 0.8145, 0.9504], ["N", 0.6931, 0.1845, 0.4906], ["Ti", 0.1179, 0.1398, 0.5445], ["O", 0.9259, 0.9923, 0.6531], ["N", 0.8742, 0.6651, 0.8066], ["O", 0.7688, 0.4923, 0.8907], ["O", 0.197, 0.2057, 0.7892], ["Ti", 0.8604, 0.4802, 0.6971], ["N", 0.7752, 0.0244, 0.5656], ["O", 0.5747, 0.2884, 0.7427], ["Ti", 0.3732, 0.6881, 0.8612], ["Ti", 0.5848, 0.1507, 0.783], ["Ti", 0.6175, 0.0684, 0.6084], ["O", 0.6696, 0.8233, 0.778], ["O", 0.266, 0.2347, 0.5719], ["O", 0.6278, 0.6366, 0.4673], ["O", 0.1556, 0.9301, 0.7853], ["Ti", 0.8311, 0.0924, 0.8573], ["Ti", 0.4917, 0.8321, 0.6225], ["N", 0.4782, 0.0313, 0.4962], ["Ti", 0.3119, 0.9564, 0.9056], ["O", 0.2457, 0.5673, 0.8887], ["Ti", 0.6621, 0.6037, 0.9114], ["N", 0.66, 0.1096, 0.9729], ["N", 0.8818, 0.3836, 0.9683], ["O", 0.1752, 0.5282, 0.6517], ["Ti", 0.1763, 0.9116, 0.5972], ["N", 0.0059, 0.2364, 0.5921], ["O", 0.7448, 0.7472, 0.8916], ["O", 0.1694, 0.9993, 0.6473], ["O", 0.9722, 0.0265, 0.8907], ["O", 0.726, 0.5452, 0.7416], ["Ti", 0.898, 0.0924, 0.6039], ["N", 0.0296, 0.997, 0.5687], ["O", 0.3609, 0.3431, 0.8699], ["O", 0.8968, 0.9516, 0.7412], ["N", 0.5101, 0.1692, 0.6559], ["O", 0.0509, 0.1312, 0.7209], ["O", 0.967, 0.3812, 0.6648], ["O", 0.1102, 0.76, 0.6208], ["N", 0.4304, 0.4272, 0.6302], ["O", 0.8776, 0.8992, 0.8287], ["Ti", 0.0492, 0.978, 0.6903], ["N", 0.5371, 0.9399, 0.5707], ["O", 0.5543, 0.4281, 0.4992], ["Ti", 0.652, 0.007, 0.517], ["O", 0.9254, 0.436, 0.7496], ["O", 0.0577, 0.474, 0.5777], ["O", 0.2074, 0.0124, 0.9542], ["N", 0.4513, 0.0539, 0.8104], ["N", 0.8812, 0.9367, 0.9816], ["O", 0.0251, 0.2576, 0.5107], ["N", 0.2406, 0.2937, 0.6589], ["Ti", 0.8922, 0.8945, 0.5329], ["O", 0.1608, 0.4429, 0.8115], ["Ti", 0.2755, 0.5187, 0.7792], ["N", 0.5213, 0.2128, 0.5664], ["Ti", 0.8906, 0.1137, 0.7562], ["O", 0.2698, 0.3869, 0.7345], ["O", 0.5594, 0.6787, 0.6321], ["O", 0.7828, 0.3625, 0.5548], ["Ti", 0.5845, 0.1451, 0.9099], ["N", 0.2765, 0.6849, 0.8078], ["O", 0.5497, 0.7615, 0.944], ["Ti", 0.9493, 0.3642, 0.5447], ["O", 0.2278, 0.6278, 0.7263], ["O", 0.374, 0.8778, 0.9855], ["N", 0.1826, 0.6957, 0.5014], ["O", 0.104, 0.8188, 0.7101], ["O", 0.0127, 0.1658, 0.9662], ["O", 0.7499, 0.1706, 0.6331], ["N", 0.476, 0.0081, 0.9099], ["Ti", 0.5121, 0.8993, 0.7889], ["Ti", 0.4691, 0.025, 0.6931], ["Ti", 0.0878, 0.3631, 0.6261], ["Ti", 0.6389, 0.3069, 0.5297], ["O", 0.6648, 0.4377, 0.81], ["O", 0.4708, 0.5255, 0.707], ["O", 0.988, 0.6106, 0.8957], ["O", 0.1551, 0.6096, 0.9704], ["Ti", 0.0182, 0.0082, 0.948], ["O", 0.5765, 0.2418, 0.8549], ["O", 0.0645, 0.8069, 0.8629], ["O", 0.6997, 0.0101, 0.8831], ["O", 0.8501, 0.3693, 0.4607], ["O", 0.3791, 0.8651, 0.7551], ["Ti", 0.3921, 0.2648, 0.6191], ["N", 0.4387, 0.472, 0.7968], ["O", 0.2164, 0.0229, 0.8593], ["O", 0.6059, 0.9496, 0.6512], ["O", 0.509, 0.2619, 0.9453], ["N", 0.0783, 0.3297, 0.8884], ["O", 0.2831, 0.4073, 0.9599], ["O", 0.9782, 0.1283, 0.8144], ["Ti", 0.2097, 0.2229, 0.7223], ["Ti", 0.8989, 0.3778, 0.9008], ["Ti", 0.385, 0.1627, 0.5299], ["O", 0.3403, 0.8081, 0.586], ["Ti", 0.8279, 0.8217, 0.7785], ["Ti", 0.5108, 0.4039, 0.8493], ["N", 0.5781, 0.028, 0.7417]]}, "definitions": "The barrier for holes is the channel's valence edge less the insulator's, and that for electrons is the insulator's conduction edge less the channel's. By our own rule, the glass's valence edge passes over one filled level for every 20 anions, which in oxides usually puts it 0.2 to 0.7 eV under the highest, and with nitrogen can put it further. Its conduction edge passes over up to as many empty levels that are spread over fewer than ten atoms.", "notes_on_the_results": {"why_null": "Most of this design's stacks have no gap, so charge can cross their interfaces and pin the line-up. The mean barriers are left null, as are those of each stack with no gap."}, "run_times": ["r²SCAN and HSE06 on the channel's crystal in our DFT code (8 atoms): 26 s on 16 vCPUs (Intel Xeon).", "melt, quench and vibrations of the glass with PET-MAD, 6 runs (107 atoms): 1,959 to 2,448 s each on 4 vCPUs (AMD EPYC).", "r²SCAN relaxation of the glass in our DFT code, 6 runs (107 atoms): 174 to 356 s each on 16 vCPUs (AMD EPYC).", "levels of the glass in our DFT code, once with HSE06 and twice with dielectric-dependent PBE0, 6 runs (107 atoms): 289 to 565 s each on 16 vCPUs (AMD EPYC).", "melt and quench of the insulator on the channel with PET-MAD, 10 runs (225 atoms): 580 to 1,264 s each on 16 vCPUs (AMD EPYC, Intel Xeon).", "r²SCAN relaxation of the stack in our DFT code, 10 runs (225 atoms): 143 to 339 s each on 16 vCPUs (AMD EPYC, Intel Xeon)."]}